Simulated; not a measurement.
{"formula": "AlSiO3", "space_group": "P-31m", "property": "point defect", "of": {"defect": "N on O's site"}, "method": {"name": "HSE06 supercell at one k-point, with the atoms held where r²SCAN left them after a search in PBEsol, and corrected for its size", "program": "VASP 6.6.1, with our DFT code for the band gap and the permittivities, and pydefect 0.10.1 for the correction"}, "notes": ["Charges from +1 to −1 were calculated, in a supercell of 80 atoms whose images lie 9.9 Å apart. There, at one mean-value k-point, away from Γ, VASP relaxed eight defect structures with PBEsol, and then, with r²SCAN, the best at each charge that the defect held. A relaxation stops, often at its first step in the second functional, once it is predicted to gain under 4 meV more in the first or 8 meV in the second, and that gain is counted. One that runs out of steps may have up to 50 meV left. The size correction (after Kumagai and Oba) uses a static permittivity of 6.7 to 6.8 by axis.", "Only the nearest neighbours are listed, so longer bonds may be left out.", "The remaining notes are on the crystal's structure and ground state.", "The gap in r²SCAN is typically 20 to 30% too narrow, by our tests."], "caution": "Some of these results are doubtful; see the notes after them.", "structure": {"cell": {"a": 4.712, "c": 5.587}, "sites": [["Al", "2c", "1/3", "2/3", 0], ["Si", "2e", 0, 0, 0.292], ["O", "6k", 0.33, 0, 0.1871]], "relaxed_in": "r²SCAN", "starting_structure": "a calculated one from the Alexandria database"}, "values": {"host_band_gap_eV": 6.81, "stable_charges": [0, -1], "transition_levels": [{"charges": "0/-1", "above_valence_band_eV": 2.17, "below_conduction_band_eV": 4.64}]}, "ground_state": {"method": "r²SCAN", "program": "our DFT code", "energy_above_hull_meV_per_atom": 82, "magnetic_order": "none"}, "notes_on_the_results": {"notes": ["VASP then ran HSE06 on three of the defect's structures and on the perfect cell, with the atoms held. Those are the states that were stable in r²SCAN or might become so, and the hybrid hasn't tested any other charge. The valence-band top is the perfect cell's highest level, moved by r²SCAN's step from its k-point to the true top, and the gap of 6.8 eV is HSE06's by our DFT code.", "As the Fermi level rises through the gap, the defect's charge goes from 0 to −1. (0/−1) lies 2.17 eV above the valence-band top and 4.64 eV below the conduction-band bottom. No positive state was found to be stable in the gap (though the crossing (+1/0) lies only 0.50 eV inside the valence band).", "Counting from the valence-band top, the study from r²SCAN's energies, in the same gap, has (0/−1) at 2.27 eV.", "At a charge of −1, it has 1 Si at 1.65 Å and 2 Al at 1.84 Å, where O had 1 Si at 1.66 Å and 2 Al at 1.89 Å. At a charge of 0, with one unpaired electron and 78% of the atoms' spin on one N, it has 1 Si at 1.72 Å and 2 Al at 1.91 Å, where O had 1 Si at 1.66 Å and 2 Al at 1.89 Å.", "HSE06 often makes so wide a gap too narrow, by a few tenths of an eV or, in the widest, by over 2 eV, so levels may lie further from one edge or both than is given, and one just inside the true gap may be missed."], "on_the_method": {"known_error": "Only two deep acceptors' levels were checked, which were 0.06 and 0.13 eV deeper than measured."}}, "run_times": {"this_property": ["Our DFT code, r²SCAN single point (10 atoms, 100 k-points): 5 s on 4 vCPUs (AMD EPYC).", "Our DFT code, HSE06 single point with band energies (10 atoms, 4×4×4 k-mesh, bands at 5 k-points): 12 s on 16 vCPUs (AMD EPYC).", "Our DFT code, r²SCAN single point with band energies (10 atoms, 6×6×6 k-mesh, bands at 4 k-points): 6 s on 4 vCPUs (AMD EPYC).", "Our DFT code, r²SCAN DFPT Γ-point phonons, permittivity and Born charges with their ground state (10 atoms, 100 k-points, further k-points of its own for the field's response): 13 s on 16 vCPUs (AMD EPYC).", "pydefect, finite-size charge corrections, 10 runs: 2 to 4 s each on 4 vCPUs, summing to 30 s.", "Its runs, timed or not, include those on the perfect crystal, and the semilocal search for the defect's structures."]}}